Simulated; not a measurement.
{"formula": "Cs2LiPuI6", "space_group": "C2/m", "property": "relaxed structure and formation energy", "method": {"name": "r²SCAN+rVV10", "program": "dft", "known_error": "On compounds of Pa to Cm in our tests, with or without rVV10, it missed over 50 measured formation enthalpies by 0.07 to 0.08 eV per atom and 147 volumes by 2.2% on average."}, "notes": ["A learned potential took the relaxation's first steps, and DFT finished it. No distortion of lower symmetry was looked for, except any that an order of spins or orbitals brings, so the crystal may be unstable against one.", "The values with spin–orbit coupling rest on a further run, with no atom moved and the spins started along c. All the others leave it out. With Pa to Cm we haven't tested the coupling's effect on the formation energy against measurement, and it can differ much between functionals and between programs.", "The hull is built from a list of measured and predicted phases of these elements, in the same method. Most of those were relaxed by a learned potential and then loosely by DFT, which in a few left the potential's cell as it was.", "In our tests the cohesive energies of Th to Cm missed by up to 1 eV per atom.", "The density takes Pu's mass number as 244.", "A label such as I1 counts that element's sites, in the structure's order.", "The formation energy is relative to bcc Cs, bcc Li, distorted δ-Pu (not its usual form, antiferromagnetic in r²SCAN+rVV10, unlike the real metal) and solid I₂.", "A partly filled 5f shell has several states in r²SCAN, and a calculation can end in one that is up to 0.1 eV per atom above the lowest, with another gap and another ranking of the magnetic orders. An order of the 5f electrons can distort a crystal far more here than it really does: in our tests it strained a cubic one by 3.5%.", "The moments on plutonium are the spins alone, without the orbital moment, which opposes the spin and is usually as large or larger. The real moments on plutonium, and their order, may be quite different, or they may vanish. With five 5f electrons plutonium's real moment is about 1 μB at most, and with six it is zero, so a larger spin here doesn't mean a larger real moment.", "Plutonium has no stable isotope, so this crystal is radioactive.", "Its gap is called direct or indirect in the zone of the magnetic cell, which is twice as large as the crystal's primitive cell and folds its bands. r²SCAN puts the filled 5f levels of plutonium too high and the empty ones too low, so the real gap may be much wider than r²SCAN's, as it was by 1.5 to 2 eV in our tests of three dioxides.", "With spin–orbit coupling a gap in r²SCAN+rVV10 is usually too narrow, so it needn't be nearer the real one than the gap without.", "r²SCAN+rVV10 can choose the wrong magnetic order, or give one to a crystal that really has none."], "caution": "Some of these results are doubtful; see the notes after them.", "structure": {"cell": {"a": 14.302, "b": 8.311, "c": 7.198, "beta": 94.5}, "sites": [["Cs", "4i", 0.3359, 0, 0.2573], ["Li", "2a", 0, 0, 0], ["Pu", "2c", 0, 0, 0.5], ["I", "4i", 0.1696, 0, 0.7902], ["I", "8j", 0.0862, 0.2551, 0.2569]], "relaxed_in": "r²SCAN+rVV10", "before_relaxation": {"source": "a calculated one from the Alexandria database", "space_group": "P-3m1", "cell": {"a": 8.492, "c": 7.353}, "sites": [["Cs", "2d", "1/3", "2/3", 0.2588], ["Li", "1a", 0, 0, 0], ["Pu", "1b", 0, 0, 0.5], ["I", "6i", 0.1662, 0.8338, 0.7564]]}}, "values": {"formation_energy_eV_per_atom": -1.593, "energy_above_hull_meV_per_atom": 0, "cohesive_energy_eV_per_atom": 3.15, "band_gap_eV": 1.03, "gap_is_direct": true, "least_direct_gap_eV": 1.03, "density_g_per_cm3": 4.98, "volume_Å3_per_atom": 42.65, "magnetic_order": "antiferromagnetic", "kind_of_order_is_decided_in_this_method": false, "net_moment_μB_per_formula_unit": 0.0, "formation_energy_with_spin_orbit_eV_per_atom": -1.569, "band_gap_with_spin_orbit_eV": 0.88, "dimensions_of_bonding": 3, "is_polar": false, "nearest_neighbours_Å": {"Li–I": 2.96, "Pu–I": 3.07, "Cs–I": 3.96}, "neighbours": {"Cs": "12 I at 3.96 to 4.67 Å [CsI₁₂ anticuboctahedron]", "Li": "6 I (2 at 2.96 and 4 at 3.01 Å) [LiI₆ octahedron]", "Pu": "6 I at 3.07 Å [PuI₆ octahedron, angles 87 to 93°]", "I1": "1 Li at 2.96 Å, 1 Pu at 3.07 Å and 4 Cs (1 at 3.96, 2 at 4.17 and 1 at 4.67 Å)", "I2": "1 Li at 3.01 Å, 1 Pu at 3.07 Å and 4 Cs (2 at 4.12, 1 at 4.15 and 1 at 4.44 Å)"}, "shortest_distances_of_other_pairs_Å": {"Li–Pu": 3.6}, "lowest_mixture_of_other_formulas": [{"formula": "Cs2PuI5", "space_group": "Pnma", "share_of_atoms": 0.8, "formation_energy_eV_per_atom": -1.646, "structure_is_from": "Alexandria"}, {"formula": "LiI", "space_group": "Fm-3m", "share_of_atoms": 0.2, "formation_energy_eV_per_atom": -1.365, "structure_is_from": "the Materials Project"}], "energy_above_that_mixture_meV_per_atom": -3}, "notes_on_the_results": {"notes": ["The crystal's relaxation began in space group P-3m1 with 10 atoms in the primitive cell, and didn't keep that symmetry.", "Through its 6 I, Li shares faces with 2 Pu. Through its 6 I, Pu shares faces with 2 Li. That count leaves out Cs.", "Another structure of this formula, one built by analogy with a form of Cs₂LiCeI₆, in space group Fm-3m, lies 9 meV per atom above the crystal.", "The magnetic order is undecided, since the lowest states are too close to rank with confidence.", "Its band edges weren't searched for again with spin–orbit coupling, so its gap with that may be too wide."]}, "run_times": {"relaxation_and_ground_state": ["The learned potential PET-OMat, first guess at the structure, which DFT may not use (10 atoms): 10 s on 4 vCPUs (AMD EPYC).", "r²SCAN+rVV10 single point, 3 runs (10 atoms, spin-polarised): from 54 s (36 k-points, light settings) to 90 s (36 k-points) on 4 vCPUs (Intel Xeon), summing to 3.5 min.", "r²SCAN+rVV10 single point, 5 runs (spin-polarised): from 14 s (20 atoms, 18 k-points, light settings) to 2.1 min (20 atoms, 24 k-points, light settings) on 16 vCPUs, summing to 4.7 min.", "r²SCAN+rVV10 relaxation, 6 runs (spin-polarised): from 31 s (10 atoms, 150 k-points, 2 steps) to 23 min (20 atoms, 18 k-points, 17 steps) on 16 vCPUs, summing to 41 min.", "r²SCAN+rVV10 single point with band energies, 4 runs (20 atoms, spin-polarised): from 2.0 min (72 k-points, bands at 43 k-points) to 9.6 min (72 k-points, bands at 30 k-points) on 16 vCPUs, summing to 18 min.", "r²SCAN+rVV10+SOC single point with band energies (20 atoms, 12 k-points, bands at 9 k-points): 5.9 min on 16 vCPUs (AMD EPYC).", "Together these used 19 vCPU-hours."]}}